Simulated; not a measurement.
{"formula": "Li2CdSiO4", "space_group": "Pnma", "property": "elastic stiffness", "method": {"name": "r²SCAN, from the stresses under strains of about 1% with the atoms relaxed, at 0 K", "program": "dft", "known_error": "In our tests of r²SCAN on semiconductors and insulators without moments, the bulk modulus was typically 6% from the measured one (167 crystals), and the shear modulus 4%, mostly too high (57)."}, "notes": ["The constants are the independent ones, in Voigt's notation, with x along a and y in the plane of a and b.", "The first three moduli are a polycrystal's, as Hill's means of Reuss's and Voigt's bounds, and they give the sound speeds and the Debye temperature. The hydrostatic bulk modulus is a single crystal's, in the limit of zero pressure. The minimum conductivity is Cahill's estimate of what vibrations alone would carry in the same solid fully disordered, at high temperature, and isn't the crystal's.", "An elastically stable crystal can still have unstable vibrations.", "The remaining notes are on the crystal's structure and ground state.", "The gap in r²SCAN is typically 20 to 30% too narrow, by our tests."], "structure": {"cell": {"a": 10.64, "b": 6.498, "c": 5.102}, "sites": [["Li", "8d", 0.0881, 0.0001, 0.1718], ["Cd", "4c", 0.1607, 0.25, 0.6719], ["Si", "4c", 0.3423, 0.25, 0.1659], ["O", "4c", 0.1913, 0.25, 0.2403], ["O", "4c", 0.3553, 0.25, 0.8462], ["O", "8d", 0.0895, 0.5472, 0.7909]], "relaxed_in": "r²SCAN", "starting_structure": "a calculated one from the Materials Project"}, "values": {"bulk_modulus_GPa": 89.4, "shear_modulus_GPa": 42.6, "young_modulus_GPa": 110, "poisson_ratio": 0.29, "elastically_stable": true, "elastic_constants_GPa": {"C11": 108, "C12": 82.1, "C13": 42.1, "C22": 203, "C23": 79.7, "C33": 147, "C44": 48.9, "C55": 37.6, "C66": 47.3}, "density_g_per_cm3": 4.11, "hydrostatic_bulk_modulus_GPa": 82.5, "bulk_modulus_bounds_GPa": [82.5, 96.3], "shear_modulus_bounds_GPa": [41.4, 43.7], "universal_anisotropy_index": 0.45, "bulk_over_shear_modulus": 2.1, "young_moduli_along_x_y_z_GPa": [73.7, 124, 115], "linear_compressibilities_along_x_y_z_per_TPa": [7.38, 0.13, 4.61], "longitudinal_sound_speed_km_per_s": 5.96, "transverse_sound_speed_km_per_s": 3.22, "mean_sound_speed_km_per_s": 3.59, "debye_temperature_K": 480, "minimum_lattice_thermal_conductivity_W_per_m_K": 1.4}, "ground_state": {"method": "r²SCAN", "program": "dft", "energy_above_hull_meV_per_atom": 0, "magnetic_order": "none"}, "run_times": {"this_property": ["r²SCAN relaxation in a fixed cell for the elastic constants, 2 runs (32 atoms, 48 k-points): 31 s (2 steps) and 70 s (5 steps) on 4 vCPUs (Intel Xeon).", "r²SCAN relaxation in a fixed cell for the elastic constants, 3 runs (32 atoms, 48 k-points, 5 steps): 3 to 4 s each on one H100 GPU, summing to 10 s.", "r²SCAN relaxation in a fixed cell for the elastic constants, 2 runs (32 atoms, 48 k-points, 5 steps): 12 to 23 s each on 16 vCPUs.", "Together these used 16 vCPU-minutes and 10 s of an H100."]}}